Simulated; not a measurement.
{"formula": "Sr3GeO5", "space_group": "P4/ncc", "property": "point defect", "of": {"defect": "F on O's site", "site": ["O", "4c", 0.25, 0.25, 0.2079]}, "method": {"name": "HSE06 supercell at one k-point, with the atoms held where r²SCAN left them after a search in PBEsol, and corrected for its size", "program": "VASP 6.6.1, with our DFT code for the band gap and the permittivities, and pydefect 0.10.1 for the correction"}, "notes": ["Charges from +1 to −1 were calculated, in a supercell of 72 atoms whose images lie 10.0 Å apart. There, at one mean-value k-point, away from Γ, VASP relaxed twelve defect structures with PBEsol, and then, with r²SCAN, the best at each charge that the defect held. A relaxation stops, often at its first step in the second functional, once it is predicted to gain under 4 meV more in the first or 8 meV in the second, and that gain is counted. One that runs out of steps may have up to 50 meV left. The size correction (after Kumagai and Oba) uses a static permittivity of 11.0 to 14.0 by axis. Of two sites it is on the one that is lowest at a charge of +1, by 1.92 eV in PBEsol. Its other charges were started only there, and on another site its levels may differ.", "Only the nearest neighbours are listed, so longer bonds may be left out.", "The remaining notes are on the crystal's structure and ground state.", "The gap in r²SCAN is typically 20 to 30% too narrow, by our tests."], "caution": "Some of these results are doubtful; see the notes after them.", "values": {"host_band_gap_eV": 4.62, "stable_charges": null, "transition_levels": [{"charges": "+1/-1", "above_valence_band_eV": null, "below_conduction_band_eV": null}]}, "structure": {"origin_choice": 2, "cell": {"a": 7.073, "c": 11.117}, "sites": [["Sr", "4c", 0.25, 0.25, -0.0114], ["Sr", "8f", 0.0559, 0.9441, 0.25], ["Ge", "4b", 0.75, 0.25, 0], ["O", "4c", 0.25, 0.25, 0.2079], ["O", "16g", 0.163, 0.5755, 0.4023]], "relaxed_in": "r²SCAN", "starting_structure": "a calculated one from the Materials Project"}, "ground_state": {"method": "r²SCAN", "program": "our DFT code", "energy_above_hull_meV_per_atom": 6, "magnetic_order": "none"}, "notes_on_the_results": {"notes": ["VASP then ran HSE06 on three of the defect's structures and on the perfect cell, with the atoms held. Those are the states that were stable in r²SCAN or might become so, and the hybrid hasn't tested any other charge. The valence-band top is the perfect cell's highest level, moved by r²SCAN's step from its k-point to the true top, and the gap of 4.6 eV is HSE06's by our DFT code.", "As the Fermi level rises through the gap, the defect's charge seems to go from +1 to −1. (+1/−1) isn't settled: at a charge of 0, the study in r²SCAN, with self-interaction taken out, traps its electron, and the hybrid binds it less than that study does, and by under 0.6 eV if at all, on a structure from that study. Whatever that state's energy, the charges +1 and −1 cross 4.24 eV above the valence-band top and 0.38 eV below the conduction-band bottom, so the donor level is at least that deep. The charge of −1 may not be stable at all, since the state at a charge of 0 may lie lower.", "Counting from the valence-band top, the study from r²SCAN's energies, in the same gap, has (+1/0) at 3.94 eV; (0/−1) unsettled at 4.44 eV. That study's energy at a charge of 0 isn't plain r²SCAN's, whose self-interaction tends to spread a carrier. The trapped electron's energy is taken from its orbital, as calculated in the same structure without that carrier. Not all of that study's levels are settled.", "At a charge of +1, it has 5 Sr at 2.53 to 2.77 Å, where O had 5 Sr at 2.44 to 2.60 Å. At a charge of −1, it has 5 Sr at 2.60 to 2.98 Å and 1 O at 3.12 Å, where O had 5 Sr at 2.44 to 2.60 Å and 1 O at 3.22 Å, and 2 O atoms have moved 0.6 to 0.7 Å away from the defect's site.", "With self-interaction taken out, the study in r²SCAN traps an electron 0.69 eV from the conduction-band bottom, at a charge of 0. Methods can differ by half an eV or more on such a carrier, even on one structure.", "At a charge of −1 the extra electrons spread widely from each of the search's usual starting structures that settled in PBEsol, whose conduction band lies too low. So four distorted starting structures were relaxed again at a k-point where that band lies 0.89 eV higher. The lowest structure that kept those electrons localised was relaxed in r²SCAN at the usual k-point, and kept them there too.", "These further numbers aren't settled. A state at a charge of 0 isn't counted, since a carrier is bound less than in r²SCAN with its self-interaction taken out. If it is counted, then by HSE06's own states, at +1, 0 and −1, (+1/0) lies 0.06 eV inside the conduction band.", "HSE06 often makes so wide a gap too narrow, by a few tenths of an eV or, in the widest, by over 2 eV, so levels may lie further from one edge or both than is given, and one just inside the true gap may be missed.", "The remaining notes are on the crystal's structure and ground state.", "The crystal's relaxation moved far from the starting structure."], "on_the_method": {"known_error": "Twenty donors' levels were 0.13 eV from measured ones on average, but the eight deeper than 0.1 eV were 0.3 off and the worst 1.2."}}, "run_times": {"this_property": ["Our DFT code, r²SCAN single point (36 atoms, 16 k-points): 11 s on 4 vCPUs (AMD EPYC).", "Our DFT code, HSE06 single point with band energies (36 atoms, 18 k-points, bands at 1 k-point): 2.1 min on 16 vCPUs (AMD EPYC).", "Our DFT code, r²SCAN single point with band energies (36 atoms, 32 k-points, bands at 4 k-points): 17 s on 4 vCPUs (AMD EPYC).", "Our DFT code, r²SCAN DFPT Γ-point phonons, permittivity and Born charges with their ground state (36 atoms, 16 k-points, further k-points of its own for the field's response): 82 s on 16 vCPUs (AMD EPYC).", "pydefect, finite-size charge corrections, 17 runs: 2 to 4 s each on 4 vCPUs, summing to 39 s.", "Its runs, timed or not, include those on the perfect crystal, and the semilocal search for the defect's structures."]}}